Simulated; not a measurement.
{"formula": "Am2O2(SO4)", "space_group": "C2/c", "property": "magnetic ground state among collinear orders", "method": {"name": "r²SCAN", "program": "dft", "known_error": "On compounds of Ce, Yb and the actinides in our tests, it told rightly whether a magnet has a net moment or is an antiferromagnet in 29 of 41, and gave moments to 30 of 43 that have no magnetic order."}, "notes": ["The moments are spins alone, and a site's is that within a sphere whose radius is about 0.4 of its atom's shortest bond.", "A label such as O3 counts that element's sites, in the structure's order.", "The values with spin–orbit coupling rest on a further run, with no atom moved and the spins started along c. All the others leave it out.", "The polarisation is averaged over about 0.1 eV.", "Rough estimates, from structures that learned potentials relaxed, put some other structures of this formula higher, and DFT didn't calculate them.", "Nearly all the compounds of Am from which the hull is built are copies of like elements' compounds, so a missing competing phase is likelier than usual.", "A partly filled 5f shell has several states in r²SCAN, and a calculation can end in one that is up to 0.1 eV per atom above the lowest, with another gap and another ranking of the magnetic orders. In our tests against measurement, r²SCAN bound trivalent americium too weakly, by about 0.8 eV for each Am atom, and tetravalent by 0.4. So it can make americium divalent where it really isn't.", "The moments on americium are the spins alone, without the orbital moment. In trivalent americium, the usual kind, the orbital moment cancels the spin, so americium may really have no moment.", "r²SCAN can give a metal moments that are too large, or that the real one lacks, and can choose the wrong order."], "caution": "Some of these results are doubtful; see the notes after them.", "values": {"magnetic_order": "ferromagnetic", "kind_of_order_is_decided_in_this_method": false, "net_moment_μB_per_formula_unit": 12.0, "magnetisation_T": 1.21, "site_moments_μB": {"Am": 5.44, "O3": -0.07}, "spin_polarisation_at_fermi_level_percent": 100, "whole_band_gap_of_the_insulating_spin_eV": 5.22, "with_spin_orbit": {"sizes_of_spin_moments_μB": {"Am": 5.26}, "net_spin_moment_μB_per_formula_unit": 11.67}, "without_it_on_the_same_k_points": {"sizes_of_spin_moments_μB": {"Am": 5.44}, "net_spin_moment_μB_per_formula_unit": 12.0}, "list_of_orders": [{"order": "parallel spins", "energy_meV_per_magnetic_atom": 0}, {"order": "spins opposed in none of the Am–Am pairs at 3.64 Å, none at 3.67 Å and all at 4.53 Å", "energy_meV_per_magnetic_atom": 1.0}, {"order": "spins opposed in half of the Am–Am pairs at 3.64 Å, half at 3.67 Å and half at 4.53 Å", "energy_meV_per_magnetic_atom": 10.9}, {"order": "spins opposed in all of the Am–Am pairs at 3.64 Å, none at 3.67 Å and none at 4.53 Å", "energy_meV_per_magnetic_atom": 11.6}]}, "structure": {"cell": {"a": 14.134, "b": 4.199, "c": 8.172, "beta": 107.08}, "sites": [["Am", "8f", 0.1678, 0.0082, 0.0838], ["S", "4e", 0, 0.4473, 0.25], ["O", "8f", 0.001, 0.2391, 0.3976], ["O", "8f", 0.0903, 0.3557, 0.7941], ["O", "8f", 0.2467, 0.4845, 0.6234]], "relaxed_in": "r²SCAN", "starting_structure": "a guess, made by putting other elements into another crystal's structure, with its cell estimated from like compounds, by learned potentials and a fit to DFT's volumes"}, "ground_state": {"method": "r²SCAN", "program": "dft", "energy_above_hull_meV_per_atom": 0}, "notes_on_the_results": {"notes": ["By their coarse meshes of k-points, the list's energies can be several meV off.", "The magnetic order is undecided, since the lowest states are too close to rank with confidence. One of them has opposed spins and no net moment, and the values are for another.", "This is the lowest state found from 11 collinear starts. The list's distances and energies, per Am, are from rougher runs with fewer k-points, on the structure relaxed from parallel spins. With the full k-points, and relaxed only where that promised a gain, the best other state lies 1.0 meV per Am higher. The list leaves out further states, from +11.8 up.", "It is a half-metal, with its gap in the minority spin. r²SCAN puts the filled 5f levels of americium too high and the empty ones too low, which can close a gap, and then makes its magnetic order and spin polarisation unreliable. Such salts are usually insulators, so the real crystal may well have a gap.", "Spin–orbit coupling takes the ground state's density of states at the Fermi level from 0.12 to 0.21 per eV per atom."]}}